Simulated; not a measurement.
{"formula": "BaLaSn2", "space_group": "Cmcm", "property": "relaxed structure and formation energy", "method": {"name": "r²SCAN", "program": "dft", "known_error": "On alloys and other crystals with few anions or none in our tests, it missed measured formation enthalpies by 0.05 eV per atom and volumes by 1.5% on average. Its competing phases and elements may have used any of our builds. Put on one zero, their energies agreed within 0.13 meV per atom in nine of ten, but about one magnetic run in fifty ended in another state."}, "notes": ["A learned potential took the relaxation's first steps, and DFT finished it. No distortion of lower symmetry was looked for, except any that an order of spins or orbitals brings, so the crystal may be unstable against one.", "The values with spin–orbit coupling rest on a further run, with no atom moved and the spins started along c. All the others leave it out.", "The hull is built from a list of measured and predicted phases of these elements, in the same method. Most of those were relaxed by a learned potential and then loosely by DFT, which in a few left the potential's cell as it was.", "The states at the Fermi level are averaged over about 0.1 eV.", "Our list of phases has no other structure of this formula, so none was compared.", "r²SCAN puts grey tin, the reference for Sn, about 0.1 eV per atom too far below white tin, the metal (against the real difference in Mehl et al., arXiv:2010.07168). So a metal's formation energy can be about 0.1 eV too high for each Sn atom, as our fit to measured intermetallics also finds, with a wide scatter. That changes its energy above the hull only where elemental Sn is a competing phase."], "caution": "Some of these results are doubtful; see the notes after them.", "structure": {"cell": {"a": 4.938, "b": 15.973, "c": 7.344}, "sites": [["Ba", "4c", 0, 0.2255, 0.25], ["La", "4c", 0, 0.9593, 0.25], ["Sn", "8f", 0, 0.4102, 0.5499]], "relaxed_in": "r²SCAN", "before_relaxation": {"source": "a guess, made by putting other elements into another crystal's structure, and relaxing or resizing it with learned potentials", "space_group": "Cmcm", "cell": {"a": 4.9, "b": 15.936, "c": 7.341}, "sites": [["Ba", "4c", 0, 0.225, 0.25], ["La", "4c", 0, 0.9659, 0.25], ["Sn", "8f", 0, 0.4087, 0.5426]]}}, "values": {"formation_energy_eV_per_atom": -0.849, "energy_above_hull_meV_per_atom": 33, "cohesive_energy_eV_per_atom": 3.97, "band_gap_eV": 0.0, "states_at_fermi_level_per_eV_per_atom": 0.48, "unenhanced_sommerfeld_coefficient_mJ_per_K2_per_mol_of_atoms": 1.13, "density_g_per_cm3": 5.89, "volume_Å3_per_atom": 36.21, "magnetic_order": "antiferromagnetic", "kind_of_order_is_decided_in_this_method": true, "net_moment_μB_per_formula_unit": 0.0, "formation_energy_with_spin_orbit_eV_per_atom": -0.853, "band_gap_with_spin_orbit_eV": 0.0, "states_at_fermi_level_with_spin_orbit_per_eV_per_atom": 0.48, "dimensions_of_bonding": 3, "is_polar": false, "nearest_neighbours_Å": {"Sn–Sn": 2.94, "La–Sn": 3.4, "Ba–Sn": 3.6}, "neighbours": {"Ba": "6 Sn (4 at 3.60 and 2 at 3.68 Å), 3 La (1 at 4.25 and 2 at 4.48 Å) and 4 Ba at 4.49 Å", "La": "8 Sn (4 at 3.40 and 4 at 3.55 Å), 2 La at 3.90 Å and 3 Ba (1 at 4.25 and 2 at 4.48 Å)", "Sn": "2 Sn at 2.94 and 2.96 Å (104° apart), 4 La (2 at 3.40 and 2 at 3.55 Å) and 3 Ba (2 at 3.60 and 1 at 3.68 Å)"}, "lowest_mixture_of_other_formulas": [{"formula": "BaSn", "space_group": "Cmcm", "share_of_atoms": 0.5, "formation_energy_eV_per_atom": -0.846, "structure_is_from": "the Materials Project"}, {"formula": "LaSn", "space_group": "Cmcm", "share_of_atoms": 0.5, "formation_energy_eV_per_atom": -0.919, "structure_is_from": "the Materials Project"}], "energy_above_that_mixture_meV_per_atom": 33}, "notes_on_the_results": {"notes": ["The formation energy is relative to bcc Ba, double hcp La and grey Sn.", "Only some starts reach its moments, and DFT often gives such a metal moments that the real one lacks, so this one's may not be real."]}, "run_times": {"relaxation_and_ground_state": ["The learned potential PET-MAD, first guess at the structure, which DFT may not use (8 atoms): 13 s on 4 vCPUs (AMD EPYC).", "r²SCAN single point, 6 runs (8 atoms): from 24 s (144 k-points, light settings) to 66 s (192 k-points, spin-polarised, light settings) on 4 vCPUs (AMD EPYC), summing to 4.2 min.", "r²SCAN single point, 5 runs (16 atoms, spin-polarised, light settings): from 15 s (72 k-points) to 39 s (96 k-points) on 16 vCPUs (AMD EPYC), summing to 2.0 min.", "r²SCAN relaxation, 6 runs: from 16 s (8 atoms, 144 k-points, 7 steps) to 80 s (16 atoms, 210 k-points, spin-polarised, 5 steps) on 16 vCPUs, summing to 4.3 min.", "r²SCAN single point with band energies (16 atoms, 210 k-points, bands at 133 k-points, spin-polarised): 1.9 min on 16 vCPUs (AMD EPYC).", "r²SCAN single point with density of states (16 atoms, 36 k-points, 288-point k-mesh for the density of states, spin-polarised): 51 s on 16 vCPUs (AMD EPYC).", "r²SCAN+SOC single point with density of states (16 atoms, 36 k-points, 288-point k-mesh for the density of states): 2.8 min on 16 vCPUs (AMD EPYC).", "Together these used 3.4 vCPU-hours."]}}